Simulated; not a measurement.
{"material": "Pnma LaScO₃(100) on Im-3m Mo(110)", "what": "A dielectric film's permittivity, and the inverse capacitance of its ideal interface, calculated in r²SCAN+rVV10", "check_against_measurements": "The interface capacitance from this method failed its check against measurements, so it is only an ideal, abrupt interface's and shouldn't be taken for a real device's. On six measured capacitors it did worse than guessing, being about 60 m²/F too low for two of amorphous Al₂O₃, for which sapphire stood in, and from 7 too low to 9 too high for the others. The permittivities were far better than guessing, but also missed the bars that were set beforehand: the static one through a few crystals with soft modes, and the electronic one narrowly.", "cell": {"method": "Both lattices are from r²SCAN+rVV10 in VASP, and the electrode is strained to fit the film. This is the pair's smallest fit, whose faces needn't be those that would grow. The learned potential PET-MAD, with D3's dispersion, relaxed 32 placings and chose the endings and how the two lie. r²SCAN+rVV10 in our DFT code then relaxed the stack to 0.01 eV/Å, within any symmetry that it nearly had, and with the electrode's last 3 Å held where that potential left it. The DFT runs have no spin. It wasn't searched for unstable modes, and nothing tests whether the two would react.", "film": {"bulk_lattice_lengths_A": [5.786, 8.083, 5.672], "atoms": 90, "thickness_between_outer_atoms_A": 25.1, "plane_at_the_interface_before_relaxing": "2 O"}, "electrode": {"bulk_lattice_lengths_A": [3.149, 3.149, 3.149], "atoms": 30, "thickness_between_outer_atoms_A": 8.6, "plane_at_the_interface_before_relaxing": "6 Mo", "strain_in_the_plane": "+4.8% and +4.0%"}, "shortest_distance_across": "2.17 Å, from the electrode's Mo to the film's O"}, "definitions": "The permittivity is along the film's normal. For a film of thickness t, 1/C per area is t/(ε ε₀) plus this one interface's inverse capacitance, and a capacitor's other interface adds its own. t counts from where the film would begin if all its atoms had the density of its middle, and each Å by which that plane is moved into the film adds 11.29/ε m²/F. A negative value only means that the film acts thinner than t. The added oxide thickness is the same quantity in Å of SiO₂. The electrode's imperfect screening is included. A small part of that, the Fermi level's rise within its bands, was worked out from its levels outside the program. Here t counts from 1.14 Å above the electrode's highest atom. Our DFT code's own output counts t from the input's dielectric_boundary, midway between the two sides, and lacks that small part, so it prints another value.", "with_relaxed_ions": {"method": "r²SCAN+rVV10, on 5×3 k-points with 0.15 eV of Gaussian smearing. A charged sheet over the film draws in 3×10¹² electrons per cm², and the values come from a straight line through the potential's change in the film. The ions relax in its field, at 0 K, with the film free along its normal and in shear but clamped in its plane. Constant forces cancel those that the first relaxation left.", "program": "Our DFT code (PAW, 500 eV)", "known_error": "The permittivity was a median of 4% from measurements at room temperature, on 39 crystals, but four of the five measured above 30 came out 18 to 110% too high. The inverse capacitance failed its check, and in trials on about 40 stacks a thicker film, a tighter relaxation or an electrode's finer k-mesh moved it by up to 0.8 m²/F, but for one that then fell into another structure.", "warnings": ["Some of these results are doubtful; see the notes after them."], "errors_from_the_lines_bend_and_any_leak_alone": {"permittivity": 0.7, "inverse_capacitance_m2_per_F": 0.1}, "static_permittivity": 27.9, "inverse_interface_capacitance_m2_per_F": -0.4, "added_oxide_thickness_A": -0.1, "notes_on_the_results": {"warnings": ["The gate stack's results may be inaccurate because the permittivity varies by 2.7% near the middle of the film. Use a thicker film of one material."]}}, "with_frozen_ions": {"method": "r²SCAN+rVV10, on 5×3 k-points with 0.15 eV of Gaussian smearing. A charged sheet over the film draws in 3×10¹² electrons per cm², and the values come from a straight line through the potential's change in the film. The ions are frozen.", "program": "Our DFT code (PAW, 500 eV)", "known_error": "The permittivity was 5% too high on average, against 36 measured crystals. This inverse capacitance wasn't compared with measurements. A k-mesh twice as fine moved it by up to 0.3 m²/F on ten electrodes. VASP repeated it within 0.5 on five of the six stacks that had a value in both codes.", "errors_from_the_lines_bend_and_any_leak_alone": {"permittivity": 0.006, "inverse_capacitance_m2_per_F": 0.04}, "electronic_permittivity": 4.65, "inverse_interface_capacitance_m2_per_F": -1.9, "added_oxide_thickness_A": -0.6}, "bulk_crystal": {"method": "The dielectric response of the film's bulk crystal in r²SCAN+rVV10, along the film's normal, at 0 K and in a fixed cell", "program": "our DFT code", "known_error": "Against measurements, the electronic value was 5% too high on average (41 crystals). The static one was a median of 5% off (43), but up to 60% too high where a mode is soft, and over three times too high in rutile.", "pressure_at_this_lattice_GPa": -0.8, "static_permittivity": 28.2, "electronic_permittivity": 4.65}, "structure": {"about": "As relaxed above. The first 90 atoms are the film's.", "cell_in_the_plane_A": [[5.672, 0.0], [0.0, 8.083]], "symbols": "O O La O Sc Sc O La O O O O La O Sc Sc O La O O O O La O Sc Sc O La O O O O La O Sc Sc O La O O O O La O Sc Sc O La O O O O La O Sc Sc O La O O O O La O Sc Sc O La O O O O La O Sc Sc O La O O O O La O Sc Sc O La O O Mo Mo Mo Mo Mo Mo Mo Mo Mo Mo Mo Mo Mo Mo Mo Mo Mo Mo Mo Mo Mo Mo Mo Mo Mo Mo Mo Mo Mo Mo", "positions_A": "3.70 4.00 41.11; 3.70 0.20 41.11; 2.92 6.14 40.39; 0.47 2.10 40.48; 5.48 0.18 40.19; 5.48 4.03 40.19; 5.27 6.14 40.12; 2.78 2.10 40.08; 1.60 4.50 39.09; 1.60 7.78 39.09; 4.53 3.72 38.47; 4.53 0.48 38.47; 0.07 6.14 37.64; 2.26 2.10 37.54; 2.79 0.09 37.38; 2.79 4.11 37.38; 3.34 6.14 37.30; 5.60 2.10 37.06; 1.14 4.54 36.17; 1.14 7.74 36.17; 3.96 3.72 35.64; 3.96 0.48 35.64; 2.74 6.14 34.75; 0.51 2.10 34.64; -0.03 0.07 34.47; -0.03 4.13 34.47; 5.08 6.14 34.29; 2.87 2.10 34.23; 1.65 4.55 33.29; 1.65 7.73 33.29; 4.48 3.70 32.76; 4.48 0.50 32.76; 0.03 6.14 31.83; 2.25 2.10 31.77; 2.81 0.08 31.59; 2.81 4.12 31.59; 3.36 6.14 31.40; 5.58 2.10 31.34; 1.13 4.54 30.41; 1.13 7.75 30.41; 3.96 3.70 29.88; 3.96 0.50 29.88; 2.74 6.14 28.95; 0.52 2.10 28.88; -0.03 0.08 28.70; -0.03 4.12 28.70; 5.09 6.14 28.52; 2.86 2.10 28.46; 1.64 4.54 27.52; 1.64 7.74 27.52; 4.48 3.70 27.00; 4.48 0.50 27.00; 0.02 6.14 26.06; 2.25 2.10 26.00; 2.80 0.08 25.82; 2.80 4.12 25.82; 3.35 6.14 25.63; 5.58 2.10 25.57; 1.12 4.54 24.64; 1.12 7.75 24.64; 3.96 3.69 24.12; 3.96 0.51 24.11; 2.74 6.14 23.16; 0.51 2.10 23.09; -0.04 0.08 22.94; -0.04 4.12 22.95; 5.09 6.14 22.78; 2.86 2.10 22.68; 1.62 4.52 21.75; 1.62 7.76 21.75; 4.46 3.71 21.26; 4.46 0.49 21.25; 0.02 6.13 20.30; 2.31 2.10 20.14; 2.80 8.13 20.05; 2.81 4.16 20.05; 3.35 6.15 19.96; 5.59 2.11 19.88; 1.13 4.56 18.86; 1.12 7.70 18.85; 3.96 3.86 18.34; 3.93 0.33 18.30; 2.76 6.17 17.39; 0.38 2.09 17.58; 5.63 8.13 17.16; 5.64 4.11 17.13; 5.19 6.10 16.82; 2.70 2.14 17.18; 1.76 4.32 16.05; 1.78 8.12 16.06; 1.36 3.00 6.00; 0.42 4.34 8.01; 1.36 3.01 10.17; 0.41 4.38 12.35; 1.26 3.06 14.36; 2.31 5.69 6.00; 1.36 7.04 8.01; 2.31 5.68 10.18; 1.35 7.03 12.36; 2.49 5.52 14.36; 3.25 0.30 6.00; 2.31 1.65 8.01; 3.24 0.30 10.18; 2.31 1.63 12.29; 3.25 0.39 14.42; 4.20 3.00 6.00; 3.25 4.34 8.01; 4.22 2.98 10.15; 3.27 4.32 12.31; 4.27 2.88 14.30; 5.14 5.69 6.00; 4.20 7.04 8.01; 5.13 5.71 10.18; 4.20 7.07 12.35; 4.92 5.74 14.58; 0.42 0.30 6.00; 5.15 1.65 8.01; 0.43 0.28 10.16; 5.14 1.65 12.27; 0.48 0.36 14.34"}, "run_times": ["structure search with the learned potential PET-MAD and D3 (120 atoms): 149 s on 16 vCPUs (AMD EPYC).", "r²SCAN+rVV10 relaxation of the stack in our DFT code (120 atoms): 1,260 s on 16 vCPUs (AMD EPYC).", "r²SCAN+rVV10 gating of the stack with frozen ions in our DFT code (120 atoms): 510 s on 32 vCPUs (AMD EPYC).", "r²SCAN+rVV10 gating of the stack with relaxed ions in our DFT code (120 atoms): 2,815 s on 60 vCPUs (Intel Xeon).", "r²SCAN+rVV10 dielectric response of the bulk crystal in our DFT code (20 atoms): 153 s on 16 vCPUs (AMD EPYC)."]}